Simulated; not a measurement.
{"formula": "SiC", "space_group": "P6_3mc", "property": "piezoelectric response", "method": {"name": "r²SCAN, from the Berry phases and stresses of strained cells, the Born charges and the vibrations at Γ, at 0 K", "program": "dft", "known_error": "In our tests of r²SCAN on three crystals like wurtzite, d₃₃ was 2 to 20% from the measured one, and a soft crystal's coefficients, or those whose electrons' and atoms' parts largely cancel, can be much further off."}, "notes": ["The coefficients are the independent ones of one domain, in Voigt's notation, with x along a and y in the plane of a and b. e is for a held strain, and d for a free crystal.", "The remaining notes are on the crystal's structure and ground state.", "The gap in r²SCAN is typically 20 to 30% too narrow, by our tests."], "caution": "Some of these results are doubtful; see the notes after them.", "structure": {"cell": {"a": 3.079, "c": 20.137}, "sites": [["Si", "2a", 0, 0, 0], ["Si", "2b", "1/3", "2/3", 0.1249], ["Si", "2b", "1/3", "2/3", 0.3751], ["Si", "2b", "1/3", "2/3", 0.75], ["C", "2a", 0, 0, 0.0938], ["C", "2b", "1/3", "2/3", 0.2186], ["C", "2b", "1/3", "2/3", 0.4688], ["C", "2b", "1/3", "2/3", 0.844]], "relaxed_in": "r²SCAN", "starting_structure": "a measured one from the Crystallography Open Database"}, "values": {"largest_longitudinal_e_C_per_m2": 0.03, "largest_longitudinal_d_pC_per_N": 0.1, "largest_shear_d_pC_per_N": 0.2, "size_of_hydrostatic_d_pC_per_N": 0.0, "largest_longitudinal_g_mV_m_per_N": 0.9, "largest_thickness_coupling_k2_percent": 0.0, "largest_shear_thickness_coupling_k2_percent": 0.0, "largest_clamped_film_e31f_C_per_m2": 0.03, "largest_harvesting_figure_GPa": 0.0, "e_C_per_m2": {"e15": 0.03, "e31": 0.01, "e33": 0.01}, "d_pC_per_N": {"d15": 0.2, "d31": 0.0, "d33": 0.0}, "elastic_constants_GPa": {"C11": 522, "C12": 111, "C13": 52.3, "C33": 576, "C44": 176}}, "ground_state": {"method": "r²SCAN", "program": "dft", "energy_above_hull_meV_per_atom": 0, "magnetic_order": "none"}, "notes_on_the_results": {"notes": ["The longitudinal e is largest in size along any direction 53° from c, at +0.03 C/m². Of that, +0.39 comes from the electrons with the atoms held, and −0.36 from the atoms' shifts, to which the vibration at 800 cm⁻¹ (70% C and 30% Si, by kinetic energy) gives −0.38.", "A plate's most nearly longitudinal thickness vibration has a coupling k² of under 0.1%, however the plate is cut. A shear thickness vibration's k² is under 0.1% in any cut.", "In a film that its substrate holds in the plane, the transverse coefficient e₃₁,f, which is the charge on its faces for a stretch in the plane, is up to 0.03 C/m² in size, with the film's normal along any direction 60° from c. The harvesting figure e₃₁,f²/ε is under 0.1 GPa.", "In size, the largest longitudinal d is 0.1 pC/N, along any direction 54° from c. The largest voltage coefficient g of a plate with electrodes on its faces, which is d over the free crystal's permittivity, both along its normal, is 0.9 mV m/N, along any direction 54° from c. The largest shear coefficient of any cut is 0.2 pC/N in size, with the field along any direction normal to c, and the shear in a plane that contains the field. The hydrostatic coefficient, which is the polarisation that an equal pressure on all sides gives, is 0.0 pC/N in size. For a field along the polar axis, in whichever sense gives the larger result, the least of the three principal strain coefficients is 0.0 pC/N. That is no further from zero than its error of 0.8 pC/N, so its sign isn't settled.", "No total e here reaches 0.1 C/m², and two programs' values can differ by 0.02 C/m², so e and the figures that follow from it are rough.", "The remaining notes are on the crystal's structure and ground state.", "One structure of this formula that might lie lower, SiC (a second form in space group R3m, with 98 atoms in its primitive cell), went uncalculated, so the energy above the hull may be too low."]}, "run_times": {"this_property": ["r²SCAN DFPT Γ-point phonons, permittivity and Born charges with their ground state (16 atoms, 128 k-points, 128-point k-mesh for the density and further k-points of its own for the field's response): 30 s on 16 vCPUs (AMD EPYC).", "r²SCAN single point with Berry-phase polarisation, 5 runs (16 atoms, 128 k-points): 18 to 29 s each on 4 vCPUs (AMD EPYC), summing to 1.9 min.", "Together these used 15 vCPU-minutes."]}}